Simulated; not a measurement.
{"formula": "Gd(NO3)(OH)2", "space_group": "P2_1", "property": "relaxed structure and ground state", "method": {"name": "r²SCAN", "program": "ABINIT 10.8.3", "in_general": "The crystal is relaxed with density functional theory in ABINIT, a plane-wave PAW code, using r²SCAN, a meta-GGA functional, with spin. DFT starts from a learned potential's guess (PET-MAD or PET-OMat) where that lies near the starting structure, and from the starting structure too where the guess goes far. A few collinear magnetic orders are tried wherever a moment survives, and the relaxation keeps the starting symmetry unless such an order lowers it. All this is at 0 K, for perfectly ordered crystals, without zero-point energy, spin–orbit coupling, a Hubbard U or long-range dispersion forces. ABINIT's PAW files are the JTH set, which was made with PBE.", "caveats": ["With this program's PAW files, the formation energies of some oxides, nitrides and fluorides lay 0.04 to 0.07 eV per atom from another program's in tests."]}, "caution": "Some of these results are doubtful; see the notes after them.", "structure": {"cell": {"a": 6.343, "b": 3.739, "c": 7.744, "beta": 96.7}, "sites": [["Gd", "2a", 0.2372, 0, 0.4077], ["N", "2a", 0.2789, 0.3721, 0.0714], ["H", "2a", 0.0939, 0.9987, 0.7581], ["H", "2a", 0.3366, 0.4814, 0.6913], ["O", "2a", 0.0199, 0.0057, 0.6414], ["O", "2a", 0.1551, 0.1128, 0.0824], ["O", "2a", 0.3116, 0.5018, 0.9327], ["O", "2a", 0.3721, 0.4942, 0.2148], ["O", "2a", 0.3777, 0.4942, 0.5749]], "relaxed_in": "r²SCAN", "starting_structure": "a measured one from the Crystallography Open Database", "before_relaxation": {"space_group": "P2_1", "cell": {"a": 6.355, "b": 3.723, "c": 7.749, "beta": 96.92}, "sites": [["Gd", "2a", 0.2369, 0, 0.4086], ["N", "2a", 0.2769, 0.3697, 0.0728], ["H", "2a", 0.0838, 0.9987, 0.7533], ["H", "2a", 0.3261, 0.4976, 0.6797], ["O", "2a", 0.02, 0.0097, 0.6403], ["O", "2a", 0.1529, 0.1111, 0.0842], ["O", "2a", 0.3104, 0.5017, 0.9319], ["O", "2a", 0.371, 0.4787, 0.2138], ["O", "2a", 0.3785, 0.5037, 0.5749]]}}, "values": {"volume_Å3_per_atom": 10.13, "density_g_per_cm3": 4.61, "formation_energy_eV_per_atom": -1.584, "band_gap_eV": 4.11, "least_direct_gap_eV": 4.11, "magnetic_order": "ferromagnetic", "net_spin_moment_μB_per_formula_unit": 7.0, "largest_atomic_spin_moment_μB": 6.8}, "measured": ["Measured at an unlisted temperature: a = 6.355 Å, b = 3.723 Å, c = 7.749 Å and β = 96.92° (Song et al., Chemistry of Materials, 2017; COD 4002700). The relaxed volume is 0.2% larger. In the measured cell, the relaxed fractional coordinates put every atom but H within 0.06 Å of its measured place, and every H within 0.13 Å. A measured place of H is often rough, above all where it was found with X-rays, which hardly see H and put it too near the atom that it is bonded to."], "notes_on_the_results": {"notes": ["Relaxed Gd(NO₃)(OH)₂: space group P2_1, 18 atoms in the primitive cell, 10.13 Å³ per atom, 4.61 g/cm³", "Neighbours: Gd has 9 O at 2.37 to 2.62 Å. N has 3 O (1 at 1.22, 1 at 1.26 and 1 at 1.28 Å). H1 has 1 O at 0.97 Å, and faces 1 O at 2.53 Å (O–H···O 157°). H2 has 1 O at 0.97 Å, and faces 1 O at 1.90 Å (O–H···O 168°). O1 and O5 have 1 H at 0.97 Å and 3 Gd at 2.37 to 2.50 Å. O2 has 1 N at 1.26 Å and 1 Gd at 2.55 Å. O3 has 1 N at 1.22 Å. O4 has 1 N at 1.28 Å and 2 Gd at 2.58 and 2.62 Å. The shortest Gd–Gd distance is 3.74 Å.", "The strongest bonds, judged by their lengths, form layers, and the shortest contact between those is H–O at 1.90 Å. Between atoms other than H it is O–O at 2.85 Å.", "DFT ends in this structure both from the starting structure and from a learned potential's guess.", "Formation energy: −1.584 eV per atom, from ferromagnetic hcp Gd (space group P6_3/mmc), N₂ molecules, H₂ molecules and O₂ molecules.", "Magnetism: undecided, since the lowest states are too close to rank with confidence. One has opposed spins and no net moment, and the results here are for another, which is ferromagnetic, with a net moment of 7.00 μB per formula unit (μ₀M = 0.894 T). The moments within atomic spheres, whose radii are about 0.4 of each atom's shortest bond and so grow with it, are Gd 6.80 μB.", "No state is clearly lower than this one, of those found from ten collinear starts. On the structure relaxed from parallel spins, rougher runs with fewer k-points give the states these energies in meV per Gd, by the share of Gd–Gd pairs that are opposed: none at 3.74 Å, half at 3.95 Å and none at 6.93 Å, −21; none at 3.74 Å, half at 3.95 Å and all at 6.93 Å, −21; all at 3.74 Å, half at 3.95 Å and half at 6.93 Å, −0.9; none at 3.74 Å, all at 3.95 Å and all at 6.93 Å, −0.4; parallel, 0. With each relaxed and with the full k-points, the best other state lies 0.1 meV per Gd lower. That is within these runs' error, and here parallel spins are shown. The list leaves out further states, from −0.4 up.", "The rougher runs and the final ones disagree by far more than their k-points explain, so they probably reached different fillings of the orbitals. So the differences from parallel spins in the list aren't couplings of the spins and aren't counted as such, and the order is in doubt.", "Band gap (r²SCAN): 4.11 eV, direct, at a point near k = (0.41, 0.41, −0.16). Both edges belong to the majority spin. The conduction bands are as low at a point near k = (0.27, 0.43, −0.25), to within 0.01 eV. Here k is in the reciprocal axes of the conventional cell."], "on_the_method": {"caveats": ["The rougher runs and the final ones disagree by far more than their k-points explain, so they probably reached different fillings of the orbitals. So the differences from parallel spins in the list aren't couplings of the spins and aren't counted as such, and the order is in doubt."]}}, "run_times": {"this_calculation": ["ABINIT, r²SCAN single point, 18 runs (spin-polarised): from 4.6 min (18 atoms, 32 k-points, light settings) to 2.3 h (36 atoms, 60 k-points) on 16 vCPUs, summing to 12 h.", "The learned potential PET-OMat, finite-difference Hessian to precondition DFT's relaxation, 6 runs: from 14 s (18 atoms) to 19 s (36 atoms) on 4 vCPUs (AMD EPYC), summing to 99 s.", "ABINIT, r²SCAN relaxation, 8 runs (spin-polarised): from 38 min (18 atoms, 120 k-points, 3 steps) to 4.5 h (36 atoms, 60 k-points, 3 steps) on 16 vCPUs, summing to 20 h.", "ABINIT, r²SCAN single point with band energies (18 atoms, 120 k-points, bands at 201 k-points, spin-polarised): 30 min on 16 vCPUs (AMD EPYC).", "Together these used 509 vCPU-hours."]}}